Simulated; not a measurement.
{"formula": "Zr4Fe4Si7", "space_group": "I4/mmm", "property": "optical response and colour of a metal", "method": {"name": "r²SCAN", "program": "dft", "known_error": "In our tests on 21 metals, its reflectance near 633 nm missed the measured one by 4 percentage points in the median, but by 19 to 28 in copper, TiN and AuAl₂, and in an earlier test by 38 in VN."}, "notes": ["The spectrum is that of independent particles, without local fields or spin–orbit coupling. The free electrons' damping isn't calculated, but taken as 0.1 eV. The transitions between bands are smeared by 0.1 eV, and their lifetimes, which would smooth peaks and dips, are left out.", "A reflectance is a flat surface's at normal incidence, and the colour is that of its mirror reflection in daylight. They and ε are means over polarisations. The film is free-standing and has that mean ε, and the sunlight is AM1.5G. The sphere is far smaller than the wavelength, and a value for a range is a mean over photon energy.", "These are the figures of the magnetic order that is given, and can change much with that order. The plasma energy and colour can be far off if the moments are false.", "The lowest plasmon is taken as the first energy at which ε₁ rises through zero with an ε₂ under 2, or under 5 if that zero is sharp. The strongest peak of energy loss can lie far higher. Over 8 eV ε₁ often grazes zero, so the plasmon can be many eV wide, and another zero could have counted. Its energy hasn't been tested against measurement.", "The remaining notes are on the crystal's structure and ground state.", "r²SCAN can give a metal moments that are too large, or that the real one lacks, and can choose the wrong order."], "values": {"unscreened_plasma_energy_of_free_electrons_eV": 1.59, "least_unscreened_plasma_energy_over_polarisations_eV": 1.32, "polarisation_of_plasmon_and_onset": "along c", "lowest_plasmon_eV": 19.9, "interband_onset_eV": null, "reflectance_percent": {"450 nm": 49, "550 nm": 48, "633 nm": 52, "650 nm": 52}, "permittivity_at_633_nm": {"ε1": 5.0, "ε2": 21}, "interband_ε2": {"0.5 eV": 64, "0.75 eV": 42, "1 eV": 35, "1.25 eV": 26, "1.5 eV": 25, "2 eV": 20, "3 eV": 15, "5 eV": 12}, "colour_CIELAB": {"L*": 75, "a*": 3, "b*": 0, "C*": 3}, "sunlight_absorbed_by_an_opaque_piece_percent": 47, "daylight_through_a_10_nm_film_percent": 24, "width_of_hyperbolic_range_eV": 0.0, "absorption_of_a_small_sphere_in_water_um2_per_um3": {"400 to 700 nm": 12, "700 to 1350 nm": 4.8}, "mean_interband_ε2_from_800_to_2500_nm": 36}, "structure": {"cell": {"a": 13.122, "c": 4.996}, "sites": [["Zr", "8h", 0.3632, 0.3632, 0], ["Zr", "8i", 0.1973, 0, 0], ["Fe", "16k", 0.1478, 0.6478, 0.25], ["Si", "4e", 0, 0, 0.2489], ["Si", "8h", 0.2103, 0.2103, 0], ["Si", "8i", 0.4098, 0, 0], ["Si", "8j", 0.201, 0.5, 0]], "relaxed_in": "r²SCAN", "starting_structure": "a measured one from the Crystallography Open Database"}, "ground_state": {"method": "r²SCAN", "program": "dft", "energy_above_hull_meV_per_atom": 0, "magnetic_order": "antiferromagnetic"}, "notes_on_the_results": {"notes": ["The free electrons' plasma energy is 1.59 eV (1.3 across c and 2.0 along c). The plasmon is given for light polarised along c, where the crystal conducts best. That polarisation's ε₁ first rises through zero at 0.45 eV, but with an ε₂ of 71 that is too damped to count as a plasmon. The lowest zero that is sharp, or has little loss, is the plasmon at 19.90 eV.", "Up to 8 eV, the mean ε₂ of the transitions between bands has a local peak of 13 at 5.8 eV. For light polarised along c, the ε₂ of the transitions between bands is already over 1 at 0.3 eV, the lowest energy that is looked at, so no onset is given. A clear window, in which it stays under 1 just above the plasmon, is looked for only where the plasmon lies under 5 eV.", "At 633 nm, depending on the polarisation, it reflects 53% across c and 49% along c, a contrast of 3 points by the unrounded values.", "The absorption of a small sphere of it in water has no strong, clear peak between 0.5 and 5 eV, but rises to 35 μm² per μm³ by 5 eV. The sphere's plasmon needs ε₁ near −3.5 and a small ε₂.", "From 5.69 eV to 5.97 eV, ε₁ is negative for one polarisation and positive for another, and that is the widest of several such stretches. But to count as hyperbolic it has to be larger in size than ε₂ in both, and no such range is 0.05 eV wide. Within that stretch it comes nearest at 5.86 eV, where ε is 0.82 + 14i across c and −0.70 + 12i along c."]}, "run_times": {"this_property": ["r²SCAN single point with independent-particle optics (60 atoms, 108 k-points, 422 empty bands, spin-polarised): 2.4 h on 32 vCPUs (AMD EPYC)."]}}